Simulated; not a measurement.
{"material": "amorphous La₀.₆Lu₀.₄O₁.₅ on monolayer MoS₂", "family": "amorphous insulators on monolayer channels", "design": {"channel": "MoS2", "host": "La", "guest": "Lu", "share": 0.4, "nitrogen": 0}, "what": "one periodic stack of partly crystallised La₀.₆Lu₀.₄O₁.₅ and monolayer MoS₂, with two interfaces", "formula": "La24Lu16Mo12H8O64S24", "method": "A stack is periodic, with one perfect trigonal prismatic sheet of 12 formula units between the two faces of a film of the insulator. The film was melted and quenched alone by the learned potential PET-MAD, with every mass set to 25 u, and four hydrogens on each face, which extra anions balance (two H₂O in an oxide). Restraints kept it within 21 Å, the anions apart, and each hydrogen on an anion near its face. That potential, with D3's dispersion, laid the sheet on the film and set the stack's height. Then r²SCAN+rVV10 relaxed its atoms for up to about eight steps at Γ, and r²SCAN at one other k-point lined up the sheet and the film's middle by the potentials at their atoms. The insulator's edges are medians over 6 cells of the glass alone, which PET-MAD quenched and r²SCAN relaxed. They are from PBE0 with 1/ε∞ of exact exchange, in one snapshot of PET-MAD's zero-point and 300 K vibrations. The sheet is cut from the 2H crystal, as r²SCAN+rVV10 relaxes that. Its edges are the free sheet's in HSE06, each moved as spin–orbit coupling moves r²SCAN's. The code is our DFT code, but for the crystal, the spin–orbit shifts and the glass's ε∞, which are VASP's.", "check_against_measurements": {"summary": "This method failed its check, against 20 barriers for holes by photoemission on MoS₂ and WS₂ of one or more layers. A change of insulator was 1.31 eV off (root mean square), where 0.5 was allowed and predicting no change gives 1.28. The values were 1.0 eV off, and the worst, one each of TiO₂ and ZnO, 2.5 eV. Three changes of channel on silica were 0.95 eV off, against 0.57. Six conduction edges by internal photoemission were from 0.4 eV too low to 1.4 eV too high. These figures are from before hydrogen was tethered to the anions in the melt. The channel's gap, which the barrier for electrons subtracts, is unchecked, as are the density, the permittivity and the bonds.", "properties": {}}, "caveats": ["The barriers rest on the dipoles of the film's faces, which the potential and the assumed amount of hydrogen set, and the standard errors leave that out. The potential feels no long-range field, and nothing keeps a film unpolarised. So a stack's barriers are for the film's middle, between faces whose own can differ by 2 eV. An insulator that is grown on a sheet may meet it quite differently, and its screening of the sheet's gap isn't included.", "A stack has a gap if r²SCAN gives it over 0.3 eV at its one k-point. The others are averaged in, and the mean is unsound if they are the majority.", "By our own rule, a cell is partly crystallised if its cations' strongest Bragg peak is over half a perfect crystal's. Glassy ones have 0.15 to 0.4 of it, and some lie between.", "The hybrid's gaps of these glasses can miss those of real films by about 2 eV either way. Silica's is 9.9 eV against a measured 8.9 (Afanas'ev and Stesmans, 2000).", "The quick quench leaves defects in some films, such as molecules of water, or silicon with under four anions."], "this_stack": {"electron_barrier_ev": 4.047, "hole_barrier_ev": -0.89, "r2scan_gap_at_one_k_point_ev": 0.131}, "mean_of_all_stacks": {"electron_barrier_ev": 3.672, "hole_barrier_ev": -0.515, "percent_with_a_gap": 87.5}, "partly_crystallised": true, "strongest_bragg_peak_of_the_cations": 0.581, "closest_pair_across_without_hydrogen": {"atoms": "S–O", "angstrom": 2.79}, "hydrogens_on_no_anion": 0, "oxygens_with_two_or_more_hydrogens": 0, "quench_ps": 15.0, "structure_from_learned_potential": {"lattice_angstrom": [[11.0, 0.0, 0.0], [-5.5, 9.526, 0.0], [0.0, 0.0, 23.926]], "sites_fractional": [["Mo", 0.1782, 0.6775, 0.0565], ["S", 0.8449, 0.3443, 0.9924], ["S", 0.8467, 0.3475, 0.1222], ["Mo", 0.3457, 0.0122, 0.0571], ["S", 0.0128, 0.6785, 0.9913], ["S", 0.0125, 0.6799, 0.1205], ["Mo", 0.1824, 0.178, 0.0563], ["S", 0.8463, 0.8441, 0.992], ["S", 0.8475, 0.8455, 0.1219], ["Mo", 0.3459, 0.5111, 0.0573], ["S", 0.0134, 0.1784, 0.9926], ["S", 0.017, 0.1781, 0.1204], ["Mo", 0.5124, 0.8442, 0.0579], ["S", 0.1796, 0.5117, 0.9919], ["S", 0.1783, 0.5127, 0.1221], ["Mo", 0.513, 0.3447, 0.0575], ["S", 0.1804, 0.0118, 0.9911], ["S", 0.1789, 0.0115, 0.1219], ["Mo", 0.6806, 0.6782, 0.0572], ["S", 0.3482, 0.3453, 0.992], ["S", 0.3465, 0.3441, 0.1221], ["Mo", 0.8471, 0.0102, 0.0573], ["S", 0.5136, 0.6786, 0.9925], ["S", 0.5144, 0.6789, 0.1223], ["Mo", 0.6786, 0.1798, 0.0585], ["S", 0.3466, 0.8451, 0.9928], ["S", 0.3444, 0.8443, 0.1214], ["Mo", 0.8461, 0.5126, 0.0566], ["S", 0.5136, 0.1784, 0.9925], ["S", 0.5114, 0.1784, 0.1233], ["Mo", 0.0134, 0.8457, 0.0564], ["S", 0.6788, 0.5109, 0.9921], ["S", 0.6797, 0.512, 0.1222], ["Mo", 0.0132, 0.3461, 0.0571], ["S", 0.6814, 0.0147, 0.9952], ["S", 0.6791, 0.0111, 0.1227], ["La", 0.1417, 0.0646, 0.7161], ["O", 0.0002, 0.0571, 0.3395], ["La", 0.2064, 0.3362, 0.3188], ["O", 0.3365, 0.4315, 0.7588], ["Lu", 0.7922, 0.2964, 0.4046], ["O", 0.8469, 0.7956, 0.2515], ["O", 0.9143, 0.3701, 0.477], ["O", 0.1683, 0.4162, 0.5433], ["O", 0.5744, 0.3465, 0.8298], ["O", 0.6913, 0.8987, 0.3045], ["O", 0.1962, 0.4077, 0.4017], ["Lu", 0.885, 0.998, 0.2648], ["O", 0.0162, 0.1681, 0.7604], ["La", 0.8366, 0.3653, 0.2629], ["O", 0.3425, 0.5316, 0.2371], ["O", 0.5135, 0.6753, 0.6586], ["O", 0.8155, 0.1052, 0.4218], ["La", 0.03, 0.1203, 0.8541], ["O", 0.1782, 0.1311, 0.4688], ["La", 0.1613, 0.8138, 0.8203], ["O", 0.6864, 0.2118, 0.3263], ["Lu", 0.7126, 0.9643, 0.4931], ["La", 0.8113, 0.7434, 0.6934], ["O", 0.3863, 0.2054, 0.7053], ["La", 0.4803, 0.4424, 0.6844], ["O", 0.0552, 0.8643, 0.6473], ["O", 0.5722, 0.8432, 0.415], ["Lu", 0.7872, 0.898, 0.3846], ["O", 0.3767, 0.9541, 0.8606], ["O", 0.1272, 0.1509, 0.6223], ["O", 0.5867, 0.2696, 0.6011], ["O", 0.3327, 0.2196, 0.3493], ["O", 0.8374, 0.1772, 0.6615], ["O", 0.6286, 0.6042, 0.7647], ["La", 0.7911, 0.4859, 0.7829], ["O", 0.6147, 0.0665, 0.5313], ["Lu", 0.2262, 0.6383, 0.2641], ["O", 0.2653, 0.9314, 0.731], ["La", 0.4715, 0.1252, 0.7884], ["O", 0.3104, 0.0454, 0.551], ["La", 0.3952, 0.2847, 0.5212], ["O", 0.245, 0.6791, 0.7597], ["O", 0.4725, 0.6972, 0.8433], ["La", 0.3777, 0.8966, 0.5078], ["Lu", 0.7209, 0.3063, 0.5306], ["O", 0.5412, 0.773, 0.538], ["O", 0.7665, 0.5383, 0.5122], ["O", 0.3028, 0.7016, 0.3442], ["Lu", 0.1597, 0.7213, 0.4002], ["La", 0.4952, 0.7648, 0.7448], ["O", 0.0406, 0.8203, 0.3705], ["O", 0.7499, 0.9138, 0.7146], ["O", 0.0603, 0.4325, 0.2888], ["O", 0.8099, 0.8281, 0.4703], ["Lu", 0.3499, 0.5948, 0.5962], ["O", 0.0661, 0.7534, 0.4791], ["La", 0.5467, 0.9006, 0.881], ["O", 0.9014, 0.3958, 0.5893], ["Lu", 0.6451, 0.6427, 0.5366], ["Lu", 0.7913, 0.116, 0.7493], ["O", 0.793, 0.7969, 0.5949], ["Lu", 0.0373, 0.2859, 0.6153], ["O", 0.7942, 0.9404, 0.8725], ["O", 0.1513, 0.0304, 0.8162], ["La", 0.4052, 0.0528, 0.6412], ["O", 0.3987, 0.8615, 0.2534], ["O", 0.7233, 0.5044, 0.6824], ["O", 0.2634, 0.6691, 0.4637], ["O", 0.7414, 0.6858, 0.3672], ["O", 0.6922, 0.4931, 0.283], ["O", 0.958, 0.4725, 0.717], ["O", 0.0322, 0.6501, 0.2498], ["O", 0.0019, 0.5584, 0.8453], ["O", 0.3235, 0.9407, 0.4067], ["O", 0.967, 0.7257, 0.7566], ["La", 0.1263, 0.4337, 0.7665], ["O", 0.4631, 0.4725, 0.5793], ["La", 0.4662, 0.4839, 0.837], ["La", 0.0611, 0.5692, 0.5319], ["Lu", 0.8649, 0.672, 0.4423], ["O", 0.2026, 0.3719, 0.864], ["O", 0.2583, 0.7365, 0.5876], ["O", 0.4463, 0.5246, 0.339], ["O", 0.6873, 0.2462, 0.7416], ["O", 0.6154, 0.278, 0.4471], ["O", 0.8891, 0.2421, 0.8294], ["O", 0.8923, 0.5254, 0.378], ["Lu", 0.3967, 0.6057, 0.4172], ["La", 0.0496, 0.2547, 0.4702], ["La", 0.0344, 0.9565, 0.5626], ["O", 0.8711, 0.1723, 0.2302], ["O", 0.4945, 0.4967, 0.4588], ["Lu", 0.7733, 0.3442, 0.6623], ["Lu", 0.188, 0.0366, 0.3925], ["O", 0.1942, 0.4694, 0.659], ["La", 0.6884, 0.9427, 0.6226], ["La", 0.5556, 0.4004, 0.373], ["La", 0.5113, 0.9549, 0.3432], ["O", 0.5133, 0.9417, 0.6706], ["Lu", 0.8916, 0.6787, 0.3108], ["O", 0.5964, 0.9879, 0.7936], ["O", 0.9015, 0.0906, 0.5441], ["La", 0.1272, 0.7033, 0.6843], ["La", 0.6011, 0.6486, 0.268], ["H", 0.3269, 0.502, 0.1985], ["H", 0.9195, 0.2066, 0.1951], ["H", 0.0284, 0.6992, 0.2168], ["H", 0.4288, 0.9122, 0.2188], ["H", 0.8389, 0.2654, 0.8561], ["H", 0.1879, 0.4156, 0.8961], ["H", 0.7762, 0.8454, 0.8722], ["H", 0.995, 0.5191, 0.8818]]}, "structure_after_r2scan": {"lattice_angstrom": [[11.0, 0.0, 0.0], [-5.5, 9.526, 0.0], [0.0, 0.0, 23.926]], "sites_fractional": [["Mo", 0.2274, 0.7451, 0.0559], ["S", 0.894, 0.4115, 0.9911], ["S", 0.894, 0.4104, 0.1213], ["Mo", 0.3953, 0.0796, 0.0554], ["S", 0.0608, 0.7458, 0.9907], ["S", 0.0617, 0.7466, 0.121], ["Mo", 0.2284, 0.2448, 0.0547], ["S", 0.8951, 0.9112, 0.9915], ["S", 0.896, 0.9137, 0.1224], ["Mo", 0.394, 0.5778, 0.0564], ["S", 0.0597, 0.2439, 0.9905], ["S", 0.0635, 0.2453, 0.1204], ["Mo", 0.5603, 0.9106, 0.0562], ["S", 0.2279, 0.5784, 0.9904], ["S", 0.2266, 0.579, 0.1213], ["Mo", 0.5632, 0.4123, 0.0557], ["S", 0.2277, 0.0776, 0.9897], ["S", 0.2292, 0.0802, 0.1209], ["Mo", 0.7296, 0.7452, 0.0573], ["S", 0.3965, 0.413, 0.9903], ["S", 0.3951, 0.4099, 0.1202], ["Mo", 0.8944, 0.0778, 0.0565], ["S", 0.5626, 0.743, 0.9922], ["S", 0.5609, 0.7442, 0.1223], ["Mo", 0.7265, 0.244, 0.056], ["S", 0.3934, 0.9115, 0.9913], ["S", 0.3943, 0.9131, 0.1206], ["Mo", 0.8945, 0.5789, 0.0563], ["S", 0.5619, 0.2455, 0.9899], ["S", 0.5613, 0.2451, 0.1214], ["Mo", 0.0619, 0.9129, 0.0564], ["S", 0.7294, 0.5799, 0.9907], ["S", 0.7283, 0.5776, 0.1222], ["Mo", 0.0613, 0.4115, 0.0559], ["S", 0.7285, 0.0784, 0.9912], ["S", 0.7253, 0.0762, 0.1208], ["La", 0.1293, 0.0416, 0.7139], ["O", 0.9787, 0.0282, 0.3394], ["La", 0.1908, 0.3073, 0.3203], ["O", 0.3519, 0.4651, 0.7603], ["Lu", 0.779, 0.2679, 0.401], ["O", 0.8327, 0.7706, 0.2484], ["O", 0.891, 0.3383, 0.4758], ["O", 0.1568, 0.3807, 0.5409], ["O", 0.5629, 0.3332, 0.8332], ["O", 0.6682, 0.8654, 0.3037], ["O", 0.1685, 0.3798, 0.401], ["Lu", 0.863, 0.969, 0.2651], ["O", 0.0108, 0.1489, 0.759], ["La", 0.8084, 0.3357, 0.2614], ["O", 0.327, 0.504, 0.2375], ["O", 0.4959, 0.659, 0.6613], ["O", 0.7894, 0.07, 0.4217], ["La", 0.0346, 0.1165, 0.8522], ["O", 0.1359, 0.0847, 0.4701], ["La", 0.1504, 0.7976, 0.8214], ["O", 0.6737, 0.1725, 0.3217], ["Lu", 0.6842, 0.9321, 0.4941], ["La", 0.8018, 0.7308, 0.6943], ["O", 0.3688, 0.1938, 0.7073], ["La", 0.4787, 0.4317, 0.6867], ["O", 0.038, 0.8472, 0.6467], ["O", 0.5478, 0.8101, 0.4145], ["Lu", 0.7655, 0.8688, 0.3853], ["O", 0.3684, 0.941, 0.8654], ["O", 0.1334, 0.1395, 0.6095], ["O", 0.578, 0.2535, 0.6048], ["O", 0.3104, 0.1911, 0.354], ["O", 0.826, 0.1568, 0.6633], ["O", 0.6403, 0.5917, 0.7718], ["La", 0.7829, 0.4752, 0.7844], ["O", 0.5877, 0.0351, 0.5343], ["Lu", 0.205, 0.6064, 0.2634], ["O", 0.257, 0.9184, 0.731], ["La", 0.458, 0.1143, 0.7899], ["O", 0.2881, 0.0182, 0.553], ["La", 0.32, 0.2499, 0.5377], ["O", 0.2257, 0.6615, 0.7637], ["O", 0.482, 0.6994, 0.851], ["La", 0.3484, 0.8701, 0.5082], ["Lu", 0.6934, 0.2765, 0.5286], ["O", 0.5167, 0.7389, 0.5376], ["O", 0.7433, 0.5063, 0.5079], ["O", 0.2781, 0.6667, 0.3436], ["Lu", 0.1357, 0.6862, 0.399], ["La", 0.476, 0.7474, 0.7475], ["O", 0.0166, 0.7889, 0.3708], ["O", 0.7333, 0.8959, 0.7167], ["O", 0.0383, 0.3952, 0.279], ["O", 0.7871, 0.7967, 0.4704], ["Lu", 0.3344, 0.5731, 0.5976], ["O", 0.0469, 0.7325, 0.4811], ["La", 0.5555, 0.9082, 0.8825], ["O", 0.8806, 0.3609, 0.5864], ["Lu", 0.6223, 0.6087, 0.5365], ["Lu", 0.7818, 0.1002, 0.7502], ["O", 0.77, 0.7663, 0.5946], ["Lu", 0.0156, 0.2528, 0.6108], ["O", 0.7985, 0.9342, 0.8703], ["O", 0.1563, 0.0258, 0.8166], ["La", 0.4008, 0.0432, 0.6405], ["O", 0.3704, 0.8298, 0.2515], ["O", 0.718, 0.4927, 0.683], ["O", 0.2366, 0.6388, 0.4641], ["O", 0.7205, 0.6543, 0.3657], ["O", 0.6789, 0.4635, 0.2795], ["O", 0.9501, 0.4631, 0.7151], ["O", 0.0138, 0.6212, 0.246], ["O", 0.966, 0.567, 0.8596], ["O", 0.3004, 0.9085, 0.4054], ["O", 0.9636, 0.7195, 0.7565], ["La", 0.1193, 0.414, 0.7562], ["O", 0.4491, 0.4542, 0.5859], ["La", 0.4679, 0.4821, 0.8403], ["La", 0.0395, 0.5384, 0.5307], ["Lu", 0.8482, 0.6483, 0.4417], ["O", 0.2064, 0.3611, 0.8698], ["O", 0.2328, 0.7038, 0.5882], ["O", 0.423, 0.4945, 0.3431], ["O", 0.6749, 0.2309, 0.7416], ["O", 0.6025, 0.2412, 0.4417], ["O", 0.8967, 0.2459, 0.826], ["O", 0.883, 0.4965, 0.3728], ["Lu", 0.3714, 0.5759, 0.4209], ["La", 0.0195, 0.2182, 0.4673], ["La", 0.0048, 0.9171, 0.557], ["O", 0.8779, 0.1488, 0.2202], ["O", 0.4628, 0.4636, 0.4634], ["Lu", 0.7656, 0.3291, 0.6623], ["Lu", 0.1642, 0.0033, 0.3942], ["O", 0.1748, 0.4319, 0.658], ["La", 0.6666, 0.9161, 0.6237], ["La", 0.5275, 0.37, 0.3854], ["La", 0.4874, 0.9231, 0.3444], ["O", 0.4903, 0.9154, 0.6719], ["Lu", 0.8751, 0.6504, 0.3094], ["O", 0.5862, 0.9791, 0.7953], ["O", 0.8764, 0.0578, 0.5453], ["La", 0.1164, 0.6939, 0.6833], ["La", 0.5807, 0.6155, 0.2742], ["H", 0.3052, 0.4622, 0.2009], ["H", 0.9689, 0.2336, 0.2209], ["H", 0.0144, 0.6843, 0.2178], ["H", 0.4018, 0.8874, 0.2186], ["H", 0.8574, 0.2835, 0.8522], ["H", 0.1881, 0.4302, 0.8864], ["H", 0.7672, 0.8443, 0.8524], ["H", 0.9641, 0.5287, 0.8959]]}, "definitions": "The barrier for holes is the channel's valence edge less the insulator's, and that for electrons is the insulator's conduction edge less the channel's. By our own rule, the glass's valence edge passes over one filled level for every 20 anions, which in oxides usually puts it 0.2 to 0.7 eV under the highest, and with nitrogen can put it further. Its conduction edge passes over up to as many empty levels that are spread over fewer than ten atoms.", "run_times": ["r²SCAN and HSE06 on the channel in our DFT code, 2 runs (3 to 12 atoms): 8 to 30 s each on 16 vCPUs (AMD EPYC, Intel Xeon).", "melt, quench and vibrations of the glass with PET-MAD, 6 runs (95 atoms): 1,756 to 2,484 s each on 4 vCPUs (AMD EPYC).", "r²SCAN relaxation of the glass in our DFT code, 6 runs (95 atoms): 167 to 783 s each on 16 vCPUs (AMD EPYC).", "levels of the glass in our DFT code, once with HSE06 and twice with dielectric-dependent PBE0, 6 runs (95 atoms): 409 to 747 s each on 16 vCPUs (AMD EPYC, Intel Xeon).", "melt and quench of the film with PET-MAD, 16 runs (112 atoms): 1,248 to 2,432 s each on 4 vCPUs (AMD EPYC).", "relaxation of the sheet on the film with PET-MAD and D3, 16 runs (148 atoms): 366 to 640 s each on 4 vCPUs (AMD EPYC).", "r²SCAN+rVV10 relaxation of the stack in our DFT code, 16 runs (148 atoms): 103 to 236 s each on 16 vCPUs (AMD EPYC, Intel Xeon)."]}